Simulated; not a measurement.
{"formula": "BaPbSnCl6", "space_group": "P4_2nm", "property": "relaxed structure and formation energy", "method": {"name": "r²SCAN+rVV10", "program": "dft"}, "notes": ["A learned potential took the relaxation's first steps, and DFT finished it. No distortion of lower symmetry was looked for, except any that an order of spins or orbitals brings, so the crystal may be unstable against one.", "The values with spin–orbit coupling rest on a further run, with no atom moved. All the others leave it out. In our tests on four compounds of Pb, formation energies lay 0.12 eV per atom below measured enthalpies on average without the coupling, and 0.03 below with it.", "The hull is built from a list of measured and predicted phases of these elements, in the same method. Most of those were relaxed by a learned potential and then loosely by DFT, which in a few left the potential's cell as it was.", "Without spin–orbit coupling, which lowers free atoms of Tl, Pb, Bi and Po, the cohesive energy is too high.", "A label such as Cl1 counts that element's sites, in the structure's order.", "The formation energy is relative to bcc Ba, fcc Pb, grey Sn and Cl₂ molecules.", "Our list of phases has no other structure of this formula, so none was compared.", "Without spin–orbit coupling, the gap in r²SCAN+rVV10 of a halide of Tl or Pb is typically about 10% too narrow.", "With spin–orbit coupling a gap in r²SCAN+rVV10 is usually too narrow, so it needn't be nearer the real one than the gap without."], "structure": {"cell": {"a": 6.766, "c": 13.503}, "sites": [["Ba", "2a", 0, 0, 0], ["Pb", "2a", 0, 0, 0.3319], ["Sn", "2a", 0, 0, 0.6676], ["Cl", "4c", 0.1854, 0.1854, 0.5021], ["Cl", "4c", 0.199, 0.199, 0.822], ["Cl", "4c", 0.2041, 0.2041, 0.1752]], "relaxed_in": "r²SCAN+rVV10", "before_relaxation": {"source": "a calculated one from the Alexandria database", "space_group": "P4_2nm", "cell": {"a": 6.885, "c": 13.617}, "sites": [["Ba", "2a", 0, 0, 0], ["Pb", "2a", 0, 0, 0.3318], ["Sn", "2a", 0, 0, 0.6676], ["Cl", "4c", 0.1848, 0.1848, 0.5024], ["Cl", "4c", 0.1994, 0.1994, 0.8226], ["Cl", "4c", 0.2041, 0.2041, 0.1751]]}}, "values": {"formation_energy_eV_per_atom": -1.795, "energy_above_hull_meV_per_atom": 109, "cohesive_energy_eV_per_atom": 3.65, "band_gap_eV": 3.36, "gap_is_direct": false, "least_direct_gap_eV": 3.4, "density_g_per_cm3": 3.63, "volume_Å3_per_atom": 34.34, "magnetic_order": "none", "formation_energy_with_spin_orbit_eV_per_atom": -1.756, "band_gap_with_spin_orbit_eV": 2.72, "least_direct_gap_with_spin_orbit_eV": 2.82, "dimensions_of_bonding": 3, "is_polar": true, "nearest_neighbours_Å": {"Sn–Cl": 2.82, "Pb–Cl": 2.88, "Ba–Cl": 3.01}, "neighbours": {"Ba": "6 Cl (2 at 3.01 and 4 at 3.07 Å) [BaCl₆ octahedron, angles 77 to 102°]", "Pb": "6 Cl (4 at 2.88 and 2 at 2.90 Å) [PbCl₆ octahedron, angles 75 to 100°]", "Sn": "6 Cl (2 at 2.82, 2 at 2.83 and 2 at 2.85 Å) [SnCl₆ octahedron, angles 77 to 99°]", "Cl1": "1 Sn at 2.85 Å, 1 Pb at 2.90 Å and 1 Ba at 3.01 Å", "Cl2": "1 Sn at 2.82 Å, 1 Pb at 2.88 Å and 1 Ba at 3.07 Å", "Cl3": "1 Sn at 2.83 Å, 1 Pb at 2.88 Å and 1 Ba at 3.07 Å"}, "lowest_mixture_of_other_formulas": [{"formula": "BaCl2", "space_group": "Pnma", "share_of_atoms": 0.333, "formation_energy_eV_per_atom": -3.03, "structure_is_from": "the Materials Project"}, {"formula": "PbCl2", "space_group": "Pnma", "share_of_atoms": 0.333, "formation_energy_eV_per_atom": -1.464, "structure_is_from": "the Materials Project"}, {"formula": "SnCl2", "space_group": "Pnma", "share_of_atoms": 0.333, "formation_energy_eV_per_atom": -1.218, "structure_is_from": "the Materials Project"}], "energy_above_that_mixture_meV_per_atom": 109}, "notes_on_the_results": {"notes": ["Through its 6 Cl, Ba shares edges with 1 Pb and 1 Sn, and corners with 4 Pb and 4 Sn. Through its 6 Cl, Pb shares edges with 1 Ba and 1 Sn, and corners with 4 Ba and 4 Sn. Through its 6 Cl, Sn shares edges with 1 Ba and 1 Pb, and corners with 4 Ba and 4 Pb.", "No moments survive from a start with parallel spins.", "The band gap is indirect, from Γ to a point near k = (0.09, 0.09, 0.42). At their nearest, the two edges' k-points lie 0.23 Å⁻¹ apart. The least direct gap lies at Γ. Here k is in the reciprocal axes of the conventional cell."], "on_the_method": {"known_error": "On compounds with a large volume per atom in our tests, it missed measured formation enthalpies by 0.06 eV per atom and volumes by 1.7% on average. Its competing phases and elements may have used any of our builds. Put on one zero, their energies agreed within 0.13 meV per atom in nine of ten, but about one magnetic run in fifty ended in another state."}}, "run_times": {"relaxation_and_ground_state": ["The learned potential PET-MAD, first guess at the structure, which DFT may not use (18 atoms): 16 s on 4 vCPUs (Intel Xeon).", "r²SCAN+rVV10 single point, 3 runs (18 atoms): from 10 s (8 k-points) to 28 s (16 k-points, spin-polarised) on 4 vCPUs (Intel Xeon), summing to 62 s.", "r²SCAN+rVV10 relaxation (18 atoms, 16 k-points, 5 steps): 11 s on 16 vCPUs (Intel Xeon).", "r²SCAN+rVV10 single point with band energies, 3 runs (18 atoms, 16 k-points): from 10 s (bands at 14 k-points) to 12 s (bands at 31 k-points) on 16 vCPUs (Intel Xeon), summing to 32 s.", "r²SCAN+rVV10+SOC single point with band energies, 2 runs (18 atoms, 8 k-points): 25 s (with a search for the band edges over many further k-points) and 27 s (bands at 12 k-points) on 16 vCPUs (Intel Xeon).", "Together these used 31 vCPU-minutes."]}}